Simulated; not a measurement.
{"formula": "YCoC2", "space_group": "Cc", "property": "orbital make-up of the electronic states", "method": {"name": "r²SCAN, with Löwdin's projections of the states", "program": "our DFT code", "known_error": "In our tests on 61 crystals, our DFT code and VASP agreed within 0.05 eV on a centre and 1 point on a share nine times in ten, but another choice of orbitals often changes a share by 10 to 60% of itself, and typically moves a centre by 0.1 eV, or by 0.3 for an early metal's d and 0.7 for a metal's p."}, "notes": ["Our DFT code projects the states on free atoms' orbitals, made orthogonal by Löwdin's method, and our own script averages over energy, so counts and shares are approximate.", "A shell's centre is the mean energy of the middle 80% of its filled states, over all its element's atoms, and its marks are the means around their 10% and 90% points. Its count includes its share of the bonds, so a formally empty shell has one too.", "Energies are from the Fermi level, and states are counted down to −12 eV, or −17 for Y 4d and C 2p. A shell may have gaps between its marks, so its centre is a mean and needn't be a level. Weight in a distant band can pull a mark far out, and the centre too.", "Densities of states are of both spins, and are converged to about 5%, except beside narrow peaks and in dips. Those at the Fermi level are averaged over about 0.1 eV, so beside a steep edge they take in its tail.", "The rest of the states lies in shells that aren't named, such as most elements' outer s, or in no orbital, as between the atoms. Most metals' empty p shells aren't projected on, so their neighbours' counts and shares take in part of that weight.", "The d shell of Y is wide enough to take in part of the neighbours' states, so its weight in the filled states and at the Fermi level can be too high."], "caution": "The crystal's structure or ground state is in some doubt; see the notes after the results.", "values": {"filled_shells": {"Y 4d": {"electrons_per_atom": 1.9, "centre_eV": -3.8, "lower_mark_eV": -10.4, "upper_mark_eV": -0.9}, "Co 3d": {"electrons_per_atom": 7.8, "centre_eV": -1.98, "lower_mark_eV": -5.0, "upper_mark_eV": -0.7}, "C 2p": {"electrons_per_atom": 3.3, "centre_eV": -5.26, "lower_mark_eV": -10.1, "upper_mark_eV": -1.8}}, "states_at_the_fermi_level_per_eV_per_atom": 0.19, "mean_states_per_eV_per_atom_in_ranges_from_the_fermi_level": {"−1.5 to 0 eV": 0.68, "−0.3 to 0 eV": 0.31, "0 to 0.3 eV": 0.2, "0 to 1.5 eV": 0.29}, "shares_at_the_fermi_level_percent": {"Co 3d": 53, "Y 4d": 22, "C 2p": 20, "the rest": 6}, "states_at_the_fermi_level_per_eV_per_atom_of_its_element": {"Y 4d": 0.17, "Co 3d": 0.4, "C 2p": 0.074}}, "structure": {"cell": {"a": 5.169, "b": 5.178, "c": 7.283, "beta": 100.75}, "sites": [["Y", "4a", 0, 0.0682, 0], ["Co", "4a", 0.056, 0.4314, 0.6951], ["C", "4a", 0.3262, 0.1835, 0.7745], ["C", "4a", 0.4826, 0.0745, 0.9297]], "relaxed_in": "r²SCAN", "starting_structure": "a calculated one from the Alexandria database"}, "ground_state": {"method": "r²SCAN", "program": "our DFT code", "energy_above_hull_meV_per_atom": 0, "magnetic_order": "antiferromagnetic", "kind_of_order_is_decided_in_this_method": false}, "notes_on_the_results": {"notes": ["Within 1.5 eV of the Fermi level the density of states, per eV and atom and averaged over about 0.1 eV, is highest (1.09) at −1.25 eV. It stays above half of that from −2.53 to −0.63 eV, which reaches beyond those 1.5 eV. Within 1.5 eV of the Fermi level it is lowest (0.15) at +0.10 eV.", "The remaining notes are on the crystal's structure and ground state.", "The magnetic order is undecided, since the lowest states are too close to rank with confidence. DFT often gives a metal weak moments that the real one lacks, so this one's may not be real."]}, "run_times": {"this_property": ["Our DFT code, r²SCAN single point with density of states (16 atoms, 245 k-points, 1,521-point k-mesh for the density of states, spin-polarised): 97 s on 16 vCPUs (AMD EPYC)."]}}